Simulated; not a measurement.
{"title": "On SnF₄(001), SiCl₂(CH₃)₂ hands one Cl to one Sn atom, and leaves with one of the surface's halogen atoms", "sort": "barrier of a ligand exchange", "process": "A model of a step in thermal atomic layer etching. Materials and reagents are varied systematically, so this pair needn't be a known or workable etch.", "equation": "F* + SiCl₂(CH₃)₂ → Cl* + SiFCl(CH₃)₂", "notation": "A star marks what is bound to the surface. Each gas is the one written molecule, though some would condense or form dimers, as those of Al and Ga do strongly.", "surface": "SnF₄(001). The reacting atom is one of the top Sn atoms, chosen for its low coordination. It starts with 6 F as neighbours, of which 2 F are terminal. Only paths that hand the ligand to that atom were searched.", "series": [{"series": "On fluorides and fluorinated surfaces, SiCl₂(CH₃)₂ hands one Cl to a metal atom, and leaves with one of the surface's halogen atoms", "what_changes": "the surface", "here": "SnF₄(001)"}, {"series": "On SnF₄(001), a reagent hands one Cl to one Sn atom, and leaves with one of the surface's halogen atoms", "what_changes": "the reagent", "here": "SiCl₂(CH₃)₂"}, {"series": "On SnF₄(001), a compound of Si hands one Cl to one Sn atom, and leaves with one of the surface's halogen atoms", "what_changes": "the ligands that stay", "here": "SiCl₂(CH₃)₂"}], "method": {"slab": "The slab was cut from the crystal, at r²SCAN+rVV10's lattice, as a stoichiometric and nonpolar one whose ending the learned potential PET-MAD chose. Both its sides were relaxed in r²SCAN+rVV10 before its lowest atoms were held. For this record DFT relaxed all but the 40 held atoms of the slab's 150 (Sn₃₀F₁₂₀), in a periodic cell of 12.84 by 12.84 Å at 90° (1.65 nm²) that is 30 Å high.", "dft": "Plane-wave PAW DFT, with a cutoff of 570 eV (around which the plane waves fade out), the Γ point alone, Gaussian smearing of 0.02 eV and a dipole correction. Each gas is one molecule in a box, at the same cutoff. Structures were converged on r²SCAN+rVV10's own forces, to 0.03 eV/Å unless a doubt says otherwise, by our optimiser, in which a learned potential only chooses the next point. Each energy is then a single point with a search for lower electronic states, magnetic ones included. The values in HSE06-D3(BJ), rev-vdW-DF2, RPBE and ωB97M-V are such single points on r²SCAN+rVV10's structures, and not those methods' own minima or saddles. RPBE has no dispersion term, so can put a state that dispersion binds, as it does a large adsorbed molecule, far too high.", "search": "Paths were searched with the potential PET-MAD (PET-MAD-S 1.6, learned from r²SCAN without spin), with D3(BJ) added. From 30 choices of reacting atoms it relaxed 224 poses with the bonds half made, tried to climb from 32 of them to saddles, and drove the bonds from 20 other starts, and found 16 paths, repeats included. The choices were of these sorts: Si goes to a terminal F of the same Sn atom; Si goes to a terminal F that isn't bonded to that Sn atom; Si goes to a bridging F of the same Sn atom. 3 of the lowest paths were then tried in DFT. The record gives one that runs downhill from the gas if there is one, and otherwise the lowest, preferring those without side reactions. Each saddle has a negative curvature in DFT, and was followed down on both sides. A lower path, or another reaction altogether, may exist. Any barrier between the gas and the path's start wasn't searched for in DFT. Where a path's products lie above its saddle, it was ranked mostly by their energy in the potential. The potential also searched for deeper bound states, from about 30 starts in which the ligand had already passed. By the potential, none was deep enough for its rise to the products to exceed the path's largest.", "zero_point_terms": "They are harmonic, from the vibrations of 18 atoms at and around the reacting bonds, with all the others held.", "warnings": "The optimiser's points go through the program's interface for dynamics, which can warn of a trajectory's energy whenever the search jumps to an unrelated structure. A real change of electronic state at a given structure shows against its single point, and is then listed as a doubt."}, "known_errors": ["This sort missed our check against the temperatures at which chlorosilanes begin to exchange Cl for F on fluoride powders, which tests only an order. Over 14 cases, the path's highest point over the free reagent in r²SCAN+rVV10 put 16 of 22 like pairs (73%) in the measured order, where the mark was 75% and chance gives 50%. No other reagent or sort of surface was tested. Si(CH₃)₄, which doesn't react, lay above SiCl₄ on 5 of the 5 fluorides that have both values, where the mark was 5 of 6. No single step's measured barrier was found.", "A search with twice the effort and another seed led DFT to a highest saddle or a product over 0.1 eV lower in 8 of 28 repeated cases (by up to 1.19 eV), and to another sort of outcome in 3. On bare oxides alone, it found a lower one in 4 of 7. A finer k-mesh changed 14 cases' energies by 0.003 eV on average (0.4% of their mean size), and by at most 0.01.", "Molecules and crystals passed our check of the changes between like cases, against measured or tabulated enthalpies, which include the vibrations that these energies lack. r²SCAN+rVV10's mean errors, with their shares of the enthalpies' mean size, were 0.17 eV (5%) for 19 sublimations of halides, 0.10 eV (9%) for 13 gaseous dimers and adducts, 0.31 eV (33%) for 9 gas reactions that each exchange two to four F for Cl (half of it from InF₃ alone) and 0.33 eV (35%) for 4 reactions that form gaseous acetylacetonates. In the first two groups its values mostly lie above the enthalpies. On r²SCAN+rVV10's structures the four shares were 4, 8, 50 and 52% in HSE06-D3(BJ); 11, 10, 39 and 46% in rev-vdW-DF2; 43, 42, 41 and 53% in RPBE; 4, 5, 35 and 24% in ωB97M-V.", "Energies are electronic ones, extrapolated to no smearing, with no zero-point, thermal or entropy terms and no spin–orbit coupling. They hold for this slab and coverage, and the slab's size wasn't varied for this case."], "doubts": ["Some of these results are doubtful; see the notes after them."], "reacting_bonds": {"site_and_mechanism": "Si goes to a terminal F of the same Sn atom", "bonds_to_form": ["Cl152–Sn13", "Si151–F79"], "bonds_to_break": ["Si151–Cl152"], "bonds_free_to_break_or_stay": ["F79–Sn13"]}, "outcome": "One saddle was found on the path.", "values": [{"quantity": "barrier", "definition": "The energy of the saddle less that of the path's start.", "eV": {"r²SCAN+rVV10": 0.74, "HSE06-D3(BJ)": 0.65, "rev-vdW-DF2": 0.9, "RPBE": 1.11, "ωB97M-V": 0.69}, "agreement": "The slab's 4 methods with dispersion span 0.25 eV, or 34% of r²SCAN+rVV10's value.", "zero_point_term_to_add_eV": {"r²SCAN+rVV10": -0.01}}, {"quantity": "saddle's energy from the gas", "definition": "The energy of the saddle less that of the reactants apart. It's negative where the saddle lies below the gas's level.", "eV": {"r²SCAN+rVV10": 0.33, "HSE06-D3(BJ)": 0.45, "rev-vdW-DF2": 0.36, "RPBE": 1.38, "ωB97M-V": 0.35}, "agreement": "The slab's 4 methods with dispersion agree on the sign, and span 0.12 eV, or 36% of r²SCAN+rVV10's value. RPBE, without dispersion, has the same sign as r²SCAN+rVV10.", "zero_point_term_to_add_eV": {"r²SCAN+rVV10": 0.04}}, {"quantity": "reverse barrier", "definition": "The energy of the saddle less that of the path's end.", "eV": {"r²SCAN+rVV10": 1.58, "HSE06-D3(BJ)": 1.7, "rev-vdW-DF2": 1.47, "RPBE": 1.75, "ωB97M-V": 1.64}, "agreement": "The slab's 4 methods with dispersion span 0.23 eV, or 15% of r²SCAN+rVV10's value.", "zero_point_term_to_add_eV": {"r²SCAN+rVV10": 0.0}}, {"quantity": "largest rise", "definition": "Each method's own largest rise from one state to a later one, between the reactants and the products, among the states that it calculated. In r²SCAN+rVV10 it's from the path's start to the saddle.", "eV": {"r²SCAN+rVV10": 0.74, "HSE06-D3(BJ)": 0.65, "rev-vdW-DF2": 0.9, "RPBE": 1.38, "ωB97M-V": 0.69}, "agreement": "The slab's 4 methods with dispersion span 0.25 eV, or 34% of r²SCAN+rVV10's value.", "zero_point_term_to_add_eV": {"r²SCAN+rVV10": -0.01}}, {"quantity": "adsorption energy", "definition": "The energy of the path's start less that of the reactants apart. It's negative where the gas binds, before it reacts. Only places near the reacting sites were searched.", "eV": {"r²SCAN+rVV10": -0.4, "HSE06-D3(BJ)": -0.2, "rev-vdW-DF2": -0.54, "RPBE": 0.27, "ωB97M-V": -0.35}, "agreement": "The slab's 4 methods with dispersion agree on the sign, and span 0.34 eV, or 85% of r²SCAN+rVV10's value. RPBE, without dispersion, has the opposite sign to r²SCAN+rVV10.", "zero_point_term_to_add_eV": {"r²SCAN+rVV10": 0.04}}, {"quantity": "reaction energy", "definition": "The energy of the products apart less that of the reactants apart. It's negative where the step releases energy. The surface after was relaxed from this path's end, and may not be in its lowest form.", "eV": {"r²SCAN+rVV10": -0.77, "HSE06-D3(BJ)": -0.8, "rev-vdW-DF2": -0.76, "RPBE": -0.62, "ωB97M-V": -0.82}, "agreement": "The slab's 4 methods with dispersion agree on the sign, and span 0.06 eV, or 8% of r²SCAN+rVV10's value. RPBE, without dispersion, has the same sign as r²SCAN+rVV10.", "zero_point_term_to_add_eV": {"r²SCAN+rVV10": 0.0}}, {"quantity": "reaction energy before anything leaves", "definition": "The energy of the path's end less that of the reactants apart.", "eV": {"r²SCAN+rVV10": -1.25, "HSE06-D3(BJ)": -1.24, "rev-vdW-DF2": -1.11, "RPBE": -0.37, "ωB97M-V": -1.29}, "agreement": "The slab's 4 methods with dispersion agree on the sign, and span 0.18 eV, or 14% of r²SCAN+rVV10's value. RPBE, without dispersion, has the same sign as r²SCAN+rVV10.", "zero_point_term_to_add_eV": {"r²SCAN+rVV10": 0.03}}, {"quantity": "desorption energy of what leaves", "definition": "The energy of the products apart less that of the path's end. It includes the surface's relaxation afterwards, and no barrier to it was searched for.", "eV": {"r²SCAN+rVV10": 0.48, "HSE06-D3(BJ)": 0.44, "rev-vdW-DF2": 0.36, "RPBE": -0.25, "ωB97M-V": 0.47}, "agreement": "The slab's 4 methods with dispersion agree on the sign, and span 0.12 eV, or 25% of r²SCAN+rVV10's value. RPBE, without dispersion, has the opposite sign to r²SCAN+rVV10.", "zero_point_term_to_add_eV": {"r²SCAN+rVV10": -0.03}}], "rate_constants": {"about": "log₁₀ of rates in s⁻¹ over one saddle at one site, by harmonic transition-state theory. Each takes its method's energies, and r²SCAN+rVV10's quantum vibrations of the atoms that the zero-point terms cover, with those under 50 cm⁻¹ raised to that. The spread is that of the methods with dispersion. It isn't the whole error, since tunnelling, other paths, anharmonic motion and the other atoms' entropy are left out. None is given where a barrier is too low for the theory, or from a molecule that the method binds by under 3kT. They haven't been checked against measurements, and aren't rates of growth or etching.", "tables": [{"of": "From the gas over the saddle. It's for a free site and an ideal gas at 1 Torr, and holds while adsorbed molecules mostly desorb again. None is given where they would mostly fill the site.", "rates": [{"celsius": 150, "log10_per_second": {"r²SCAN+rVV10": -5.2, "HSE06-D3(BJ)": -6.6, "rev-vdW-DF2": -5.5, "RPBE": -17.7, "ωB97M-V": -5.4}, "spread_in_decades": 1.4}, {"celsius": 250, "log10_per_second": {"r²SCAN+rVV10": -4.3, "HSE06-D3(BJ)": -5.4, "rev-vdW-DF2": -4.5, "RPBE": -14.3, "ωB97M-V": -4.4}, "spread_in_decades": 1.1}, {"celsius": 350, "log10_per_second": {"r²SCAN+rVV10": -3.6, "HSE06-D3(BJ)": -4.6, "rev-vdW-DF2": -3.8, "RPBE": -12.1, "ωB97M-V": -3.7}, "spread_in_decades": 1.0}]}, {"of": "From the path's start over the saddle. The molecule can desorb instead, so this doesn't rank gases by how readily they react.", "rates": [{"celsius": 150, "log10_per_second": {"r²SCAN+rVV10": 4.1, "HSE06-D3(BJ)": 5.1, "rev-vdW-DF2": 2.1, "RPBE": null, "ωB97M-V": 4.6}, "spread_in_decades": 3.0}, {"celsius": 250, "log10_per_second": {"r²SCAN+rVV10": 5.8, "HSE06-D3(BJ)": 6.6, "rev-vdW-DF2": 4.2, "RPBE": null, "ωB97M-V": 6.2}, "spread_in_decades": 2.4}, {"celsius": 350, "log10_per_second": {"r²SCAN+rVV10": 6.9, "HSE06-D3(BJ)": null, "rev-vdW-DF2": 5.6, "RPBE": null, "ωB97M-V": 7.3}}]}, {"of": "Backwards from the path's end over the saddle. The molecule can desorb instead, so this doesn't rank gases by how readily they react.", "rates": [{"celsius": 150, "log10_per_second": {"r²SCAN+rVV10": -7.3, "HSE06-D3(BJ)": -8.7, "rev-vdW-DF2": -6.0, "RPBE": null, "ωB97M-V": -8.0}, "spread_in_decades": 2.7}, {"celsius": 250, "log10_per_second": {"r²SCAN+rVV10": -3.7, "HSE06-D3(BJ)": -4.8, "rev-vdW-DF2": -2.7, "RPBE": null, "ωB97M-V": -4.3}, "spread_in_decades": 2.1}, {"celsius": 350, "log10_per_second": {"r²SCAN+rVV10": -1.3, "HSE06-D3(BJ)": -2.2, "rev-vdW-DF2": -0.4, "RPBE": null, "ωB97M-V": -1.7}, "spread_in_decades": 1.8}]}]}, "states": {"about": "All of these are r²SCAN+rVV10's, unless a key names another method. An atom's number is its place in the cell, and a bonded neighbour is any atom within about 1.3 times the sum of the covalent radii, which at a saddle can be a mere contact. Energies count from the surface before the step, with any arriving gas far away. An imaginary wavenumber is from DFT's curvature along a direction that the optimiser's model gave, so its size is a lower limit. A slab's gap and edges are those of the whole thin slab at its k-points, surface states and underside included, so they aren't the material's own. Where a molecule has no bound empty level, its LUMO is a state of its box. The dipole is the whole cell's, and is positive where its positive end is on top.", "in_order": [{"state": "the surface before the step", "is": "a minimum", "lengths_Å": {"F79–Sn13": 1.87}, "bonded_neighbours_Å": {"Sn13": "F79 1.87, F80 1.89, F78 2.03, F83 2.03, F117 2.03, F92 2.03", "F79": "Sn13 1.87"}, "bader_charges_e": {"Sn13": 2.87, "F79": -0.66}, "gap_eV": {"r²SCAN+rVV10": 4.47, "HSE06-D3(BJ)": 5.94}, "band_edges_from_the_vacuum_eV": {"r²SCAN+rVV10": {"highest_filled": -11.32, "lowest_empty": -6.85}, "HSE06-D3(BJ)": {"highest_filled": -12.55, "lowest_empty": -6.61}}, "dipole_e_Å": 0.0}, {"state": "the arriving gas", "is": "a molecule of SiC₂H₆Cl₂", "lengths_Å": {"Si151–Cl152": 2.06}, "bonded_neighbours_Å": {"Si151": "C154 1.85, C158 1.85, Cl152 2.06, Cl153 2.06", "Cl152": "Si151 2.06"}, "bader_charges_e": {"Si151": 2.97, "Cl152": -0.79}, "homo_lumo_gap_eV": {"r²SCAN+rVV10": 7.34, "HSE06-D3(BJ)": 7.61}}, {"state": "the path's start", "is": "a minimum", "energy_eV": -0.4, "lengths_Å": {"Cl152–Sn13": 2.46, "Si151–F79": 3.96, "Si151–Cl152": 2.25, "F79–Sn13": 2.07}, "bonded_neighbours_Å": {"Sn13": "F80 1.89, F79 2.07, F83 2.09, F92 2.09, F117 2.12, F78 2.13, Cl152 2.46", "F79": "Sn13 2.07, Sn16 2.17", "Si151": "C154 1.83, C158 1.83, Cl153 2.03, Cl152 2.25", "Cl152": "Si151 2.25, Sn13 2.46"}, "bader_charges_e": {"Sn13": 2.76, "F79": -0.74, "Si151": 2.9, "Cl152": -0.61, "sum over the atoms from the gas": 0.28}, "gap_eV": {"r²SCAN+rVV10": 3.17, "HSE06-D3(BJ)": 4.06}, "dipole_e_Å": 1.13, "other_bonds_since_the_reactants": "Sn16–F79 formed"}, {"state": "the saddle", "is": "a saddle", "energy_eV": 0.33, "lengths_Å": {"Cl152–Sn13": 2.42, "Si151–F79": 2.02, "Si151–Cl152": 2.43, "F79–Sn13": 2.06}, "angles_deg": {"Si151–Cl152–Sn13": 93, "F79–Sn13–Cl152": 71, "Cl152–Si151–F79": 71, "Sn13–F79–Si151": 119}, "imaginary_wavenumber_per_cm": 128, "bonded_neighbours_Å": {"Sn13": "F80 1.91, F92 2.05, F79 2.06, F78 2.07, F117 2.12, F83 2.13, Cl152 2.42", "F79": "Si151 2.02, Sn13 2.06", "Si151": "C154 1.84, C158 1.85, F79 2.02, Cl153 2.09, Cl152 2.43", "Cl152": "Sn13 2.42, Si151 2.43"}, "bader_charges_e": {"Sn13": 2.75, "F79": -0.79, "Si151": 2.91, "Cl152": -0.54}, "gap_eV": {"r²SCAN+rVV10": 2.06, "HSE06-D3(BJ)": 2.96}, "dipole_e_Å": 0.62}, {"state": "the path's end", "is": "a minimum", "energy_eV": -1.25, "lengths_Å": {"Cl152–Sn13": 2.27, "Si151–F79": 1.62, "Si151–Cl152": 4.12, "F79–Sn13": 3.93}, "bonded_neighbours_Å": {"Sn13": "F80 1.89, F92 2.04, F117 2.05, F78 2.05, F83 2.05, Cl152 2.27", "F79": "Si151 1.62", "Si151": "F79 1.62, C154 1.84, C158 1.84, Cl153 2.05", "Cl152": "Sn13 2.27"}, "bader_charges_e": {"Sn13": 2.7, "F79": -0.88, "Si151": 3.07, "Cl152": -0.46}, "gap_eV": {"r²SCAN+rVV10": 1.38, "HSE06-D3(BJ)": 2.28}, "dipole_e_Å": 0.48}, {"state": "the surface after the step", "is": "a minimum", "lengths_Å": {"Cl152–Sn13": 2.27}, "bonded_neighbours_Å": {"Sn13": "F80 1.89, F117 2.05, F83 2.05, F78 2.05, F92 2.05, Cl152 2.27", "Cl152": "Sn13 2.27"}, "bader_charges_e": {"Sn13": 2.7, "Cl152": -0.46}, "gap_eV": {"r²SCAN+rVV10": 3.21, "HSE06-D3(BJ)": 4.2}, "band_edges_from_the_vacuum_eV": {"r²SCAN+rVV10": {"highest_filled": -9.85, "lowest_empty": -6.64}, "HSE06-D3(BJ)": {"highest_filled": -10.59, "lowest_empty": -6.39}}, "dipole_e_Å": 0.19}, {"state": "the leaving gas", "is": "a molecule of SiC₂H₆ClF", "lengths_Å": {"Si151–F79": 1.6}, "bonded_neighbours_Å": {"F79": "Si151 1.60", "Si151": "F79 1.60, C154 1.84, C158 1.84, Cl153 2.06"}, "bader_charges_e": {"F79": -0.87, "Si151": 3.08}, "homo_lumo_gap_eV": {"r²SCAN+rVV10": 7.41, "HSE06-D3(BJ)": 7.7}}]}, "structures": {"about": "Positions in Å of the reacting groups and the atoms that hold them, with the vacuum along +z. The minima and saddles are r²SCAN+rVV10's. The slab is periodic in its plane, so two bonded atoms may be printed a cell apart.", "the path's start": "Sn13 6.34 -0.27 15.65; Sn16 5.21 -3.60 15.76; F78 7.00 1.75 15.63; F79 4.71 -1.50 15.96; F80 6.29 -0.20 13.77; F83 8.43 -0.38 15.58; F92 6.88 -2.28 15.89; F117 4.61 0.94 15.81; Si151 5.08 0.53 19.34; Cl152 6.81 -0.12 18.06; Cl153 5.97 0.27 21.15; C154 3.81 -0.75 19.05; H155 2.92 -0.52 19.64; H156 3.50 -0.79 18.00; H157 4.19 -1.73 19.34; C158 4.91 2.31 18.95; H159 5.80 2.85 19.27; H160 4.77 2.47 17.88; H161 4.03 2.72 19.46", "the saddle": "Sn13 6.34 -0.05 15.81; Sn16 5.14 -3.87 15.56; F78 7.03 1.90 15.68; F79 4.92 -0.46 17.25; F80 6.35 -0.03 13.90; F83 8.35 -0.66 15.42; F92 6.01 -2.06 15.58; F117 4.55 0.99 15.39; Si151 5.26 0.10 19.16; Cl152 7.39 -0.04 18.00; Cl153 6.41 -0.05 20.90; C154 3.92 -1.12 19.51; H155 3.62 -1.03 20.55; H156 3.06 -0.95 18.85; H157 4.28 -2.13 19.34; C158 4.99 1.91 18.89; H159 5.86 2.47 19.22; H160 4.78 2.15 17.85; H161 4.13 2.23 19.47", "the path's end": "Sn13 6.43 0.00 15.63; Sn16 5.13 -3.85 15.58; F78 7.06 1.95 15.49; F79 3.44 -1.21 17.89; F80 6.38 -0.02 13.74; F83 8.36 -0.66 15.49; F92 5.78 -1.94 15.61; F117 4.48 0.64 15.62; Si151 2.99 -1.18 19.44; Cl152 6.59 0.08 17.89; Cl153 3.07 -3.13 20.07; C154 1.27 -0.54 19.61; H155 1.00 -0.53 20.67; H156 1.20 0.49 19.24; H157 0.54 -1.16 19.08; C158 4.22 -0.18 20.38; H159 5.20 -0.66 20.38; H160 4.32 0.82 19.94; H161 3.90 -0.07 21.41"}, "notes_on_the_results": {"doubts": ["At the path's start F79 has already moved 2.7 Å, and bonded to a new metal atom. That move's saddle wasn't sought, and may be the higher one."]}, "run_times": ["search for a molecule's low forms with the learned potential OrbMol-v2, 2 runs (11 atoms): 19 s each on 8 vCPUs (AMD EPYC).", "search for the step's paths with the learned potential PET-MAD and D3(BJ) (161 atoms): 8,060 s on 16 vCPUs (AMD EPYC).", "r²SCAN+rVV10 relaxation, with the learned potential PET-MAD choosing the steps, 6 runs (150 to 161 atoms): 50 to 214 s each on 16 vCPUs (AMD EPYC).", "r²SCAN+rVV10 single point, with a search for lower electronic states, 9 runs (150 to 161 atoms): 76 to 115 s each on 16 vCPUs (AMD EPYC).", "r²SCAN+rVV10 relaxation of a molecule in the DFT code, with the learned potential PET-MAD choosing the steps, 3 runs (11 atoms): 19 to 43 s each on 8 vCPUs (AMD EPYC).", "r²SCAN+rVV10 single point of a molecule in the DFT code, with a search for lower electronic states, 5 runs (11 atoms): 28 to 40 s each on 8 vCPUs (AMD EPYC).", "r²SCAN+rVV10 search for saddles and their ends in the DFT code, with the learned potential PET-MAD choosing the steps (161 atoms): 1,451 s on 16 vCPUs (AMD EPYC).", "rev-vdW-DF2 single point of a molecule in the DFT code, with a search for lower electronic states, 4 runs (11 atoms): 21 to 32 s each on 8 vCPUs (AMD EPYC).", "RPBE single point of a molecule in the DFT code, with a search for lower electronic states, 4 runs (11 atoms): 11 to 16 s each on 8 vCPUs (AMD EPYC).", "HSE06-D3(BJ) single point of a molecule in the DFT code, with a search for lower electronic states, 4 runs (11 atoms): 25 to 34 s each on 8 vCPUs (AMD EPYC).", "ωB97M-V single point of a molecule in the DFT code, with a search for lower electronic states, 2 runs (11 atoms): 68 to 112 s each on 8 vCPUs (AMD EPYC).", "rev-vdW-DF2 single point, with a search for lower electronic states, 2 runs (150 atoms): 56 s each on 16 vCPUs (AMD EPYC).", "RPBE single point, with a search for lower electronic states, 2 runs (150 atoms): 42 to 44 s each on 16 vCPUs (AMD EPYC).", "HSE06-D3(BJ) single point, with a search for lower electronic states, 2 runs (150 atoms): 19 s each on one H200.", "ωB97M-V single point, with a search for lower electronic states, 2 runs (150 atoms): 39 to 40 s each on one H200.", "rev-vdW-DF2 single points on 4 structures in the DFT code, with a search for lower electronic states (161 atoms): 310 s on 16 vCPUs (AMD EPYC).", "RPBE single points on 4 structures in the DFT code, with a search for lower electronic states (161 atoms): 280 s on 16 vCPUs (AMD EPYC).", "HSE06-D3(BJ) single points on 4 structures in the DFT code, with a search for lower electronic states (161 atoms): 82 s on one H200.", "ωB97M-V single points on 4 structures in the DFT code, with a search for lower electronic states (161 atoms): 188 s on one H100.", "r²SCAN+rVV10 force constants by finite differences in the DFT code, 5 runs (150 to 161 atoms): 560 to 1,782 s each on 16 vCPUs (AMD EPYC).", "r²SCAN+rVV10 force constants by finite differences in the DFT code, 2 runs (11 atoms): 260 to 350 s each on 8 vCPUs (AMD EPYC).", "search for bound states with the learned potential PET-MAD and D3(BJ) (161 atoms): 413 s on 16 vCPUs (Intel Xeon).", "search for low forms with the learned potential PET-MAD and D3(BJ) (150 atoms): 2,541 s on 16 vCPUs (AMD EPYC).", "r²SCAN+rVV10 relaxation of a molecule in the DFT code, with the learned potential OrbMol-v2 choosing the steps, 2 runs (11 atoms): 19 to 20 s each on 16 vCPUs (AMD EPYC).", "a run of the DFT code that needed more memory, 2 runs (11 atoms): 52 to 53 s each on 8 vCPUs (AMD EPYC).", "ωB97M-V single point of a molecule in the DFT code, with a search for lower electronic states, 2 runs (11 atoms): 19 to 21 s each on one H200."]}